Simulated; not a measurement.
{"formula": "LaPtGa2", "space_group": "Cmcm", "property": "orbital make-up of the electronic states", "method": {"name": "r²SCAN, with Löwdin's projections of the states", "program": "our DFT code", "known_error": "In our tests on 61 crystals, our DFT code and VASP agreed within 0.05 eV on a centre and 1 point on a share nine times in ten, but another choice of orbitals often changes a share by 10 to 60% of itself, and typically moves a centre by 0.1 eV, or by 0.3 for an early metal's d and 0.7 for a metal's p."}, "notes": ["Our DFT code projects the states on free atoms' orbitals, made orthogonal by Löwdin's method, and our own script averages over energy, so counts and shares are approximate.", "A shell's centre is the mean energy of the middle 80% of its filled states, over all its element's atoms, and its marks are the means around their 10% and 90% points. Its count includes its share of the bonds, so a formally empty shell has one too.", "Energies are from the Fermi level, and states are counted down to −12 eV, or −17 for La 5d, Ga 4s and Ga 4p. A shell may have gaps between its marks, so its centre is a mean and needn't be a level. Weight in a distant band can pull a mark far out, and the centre too.", "Densities of states are of both spins, and are converged to about 5%, except beside narrow peaks and in dips. Those at the Fermi level are averaged over about 0.1 eV, so beside a steep edge they take in its tail.", "The rest of the states lies in shells that aren't named, such as most elements' outer s, or in no orbital, as between the atoms. Most metals' empty p shells aren't projected on, so their neighbours' counts and shares take in part of that weight.", "The d shell of La is wide enough to take in part of the neighbours' states, so its weight in the filled states and at the Fermi level can be too high.", "The f shell of La is empty in the free atom, so its count is mixed in from other states, and its weight in the filled states and at the Fermi level depends much on the projection.", "These states are calculated without spin–orbit coupling, which would split Pt 5d."], "values": {"filled_shells": {"La 5d": {"electrons_per_atom": 2.1, "centre_eV": -2.48, "lower_mark_eV": -6.8, "upper_mark_eV": -0.2}, "La 4f": {"electrons_per_atom": 0.2, "centre_eV": -1.72, "lower_mark_eV": -4.7, "upper_mark_eV": -0.1}, "Pt 5d": {"electrons_per_atom": 8.9, "centre_eV": -3.44, "lower_mark_eV": -4.8, "upper_mark_eV": -2.0}, "Ga 4s": {"electrons_per_atom": 1.1, "centre_eV": -6.29, "lower_mark_eV": -8.6, "upper_mark_eV": -1.8}, "Ga 4p": {"electrons_per_atom": 2.1, "centre_eV": -2.73, "lower_mark_eV": -7.2, "upper_mark_eV": -0.3}}, "states_at_the_fermi_level_per_eV_per_atom": 0.68, "mean_states_per_eV_per_atom_in_ranges_from_the_fermi_level": {"−1.5 to 0 eV": 0.61, "−0.3 to 0 eV": 0.78, "0 to 0.3 eV": 0.52, "0 to 1.5 eV": 0.4}, "shares_at_the_fermi_level_percent": {"Ga 4p": 47, "La 5d": 30, "Pt 5d": 11, "La 4f": 4, "Ga 4s": 3, "the rest": 6}, "states_at_the_fermi_level_per_eV_per_atom_of_its_element": {"La 5d": 0.81, "La 4f": 0.12, "Pt 5d": 0.29, "Ga 4s": 0.038, "Ga 4p": 0.63}}, "structure": {"cell": {"a": 4.457, "b": 16.279, "c": 9.236}, "sites": [["La", "4a", 0, 0, 0], ["La", "4c", 0, 0.2008, 0.25], ["Pt", "8f", 0, 0.3541, 0.5072], ["Ga", "4c", 0, 0.4074, 0.25], ["Ga", "4c", 0, 0.565, 0.25], ["Ga", "8f", 0, 0.1948, 0.6031]], "relaxed_in": "r²SCAN", "starting_structure": "a calculated one from the Alexandria database"}, "ground_state": {"method": "r²SCAN", "program": "our DFT code", "energy_above_hull_meV_per_atom": 45, "magnetic_order": "none"}, "notes_on_the_results": {"notes": ["Within 1.5 eV of the Fermi level the density of states, per eV and atom and averaged over about 0.1 eV, is highest (0.80) at −0.15 eV. It stays above half of that from −1.38 to +0.28 eV. Within 1.5 eV of the Fermi level it is lowest (0.32) at +0.80 eV.", "The remaining notes are on the crystal's structure and ground state.", "The crystal lies 45 meV per atom above another structure of this formula, one built by analogy with a form of LaAuGa₂, in space group Cmcm too but with its atoms arranged differently."]}, "run_times": {"this_property": ["Our DFT code, r²SCAN single point with density of states (16 atoms, 256 k-points, 1,575-point k-mesh for the density of states): 52 s on 16 vCPUs (AMD EPYC)."]}}